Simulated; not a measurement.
{"formula": "C10H6Ag2N10O6", "space_group": "C2/c", "property": "electric field gradients and quadrupole couplings", "method": {"name": "r²SCAN+rVV10", "program": "dft", "known_error": "In our tests on 74 crystals, 83 quadrupole couplings of various elements lay typically 10% from the measured ones, and within 25% four times in five, though small ones can be far off."}, "notes": ["The gradients are for atoms at rest. Vzz is the tensor's principal value of largest size. A coupling is the size of eQVzz/h, for the isotope's tabulated quadrupole moment Q (Stone, IAEA, INDC(NDS)-0833, 2021). A site's number counts its element's sites in the structure's order.", "Our tests had no ²H, and no ¹⁴N in a molecule. Where water or a CH₃, NH₃ or NH₄ group turns, a measured coupling is an average, and can be far smaller.", "The remaining notes are on the crystal's structure and ground state.", "r²SCAN+rVV10 puts Cu's and Ag's filled d levels too high, so such a compound's gap is typically 0.6 to 1.1 eV too narrow, and can close."], "caution": "Some of these results are doubtful; see the notes after them.", "values": {"sites": {"Ag": {"Vzz_1e21_V_per_m2": -10.7, "asymmetry": 0.43}, "C1": {"Vzz_1e21_V_per_m2": 2.04, "asymmetry": 0.81}, "C2": {"Vzz_1e21_V_per_m2": 2.59, "asymmetry": 0.53}, "C3": {"Vzz_1e21_V_per_m2": 3.57, "asymmetry": 0.83}, "C4": {"Vzz_1e21_V_per_m2": 3.4, "asymmetry": 0.72}, "C5": {"Vzz_1e21_V_per_m2": 3.14, "asymmetry": 0.86}, "O1": {"Vzz_1e21_V_per_m2": 21.7, "asymmetry": 0.86, "isotope": "17O", "quadrupole_coupling_size_MHz": 13.4, "highest_NQR_line_MHz": 3.64}, "O2": {"Vzz_1e21_V_per_m2": 21.7, "asymmetry": 0.65, "isotope": "17O", "quadrupole_coupling_size_MHz": 13.4, "highest_NQR_line_MHz": 3.76}, "O3": {"Vzz_1e21_V_per_m2": 20.9, "asymmetry": 0.95, "isotope": "17O", "quadrupole_coupling_size_MHz": 12.9, "highest_NQR_line_MHz": 3.45}, "N1": {"Vzz_1e21_V_per_m2": -10.7, "asymmetry": 0.15, "Vzz_axis": "at 69° to its shortest bond (to N)", "isotope": "14N", "quadrupole_coupling_size_MHz": 5.3, "highest_NQR_line_MHz": 4.16}, "N2": {"Vzz_1e21_V_per_m2": -11.5, "asymmetry": 0.17, "Vzz_axis": "at 68° to its shortest bond (to N)", "isotope": "14N", "quadrupole_coupling_size_MHz": 5.69, "highest_NQR_line_MHz": 4.51}, "N3": {"Vzz_1e21_V_per_m2": -8.15, "asymmetry": 0.43, "Vzz_axis": "at 60° to its shortest bond (to C)", "isotope": "14N", "quadrupole_coupling_size_MHz": 4.03, "highest_NQR_line_MHz": 3.46}, "N4": {"Vzz_1e21_V_per_m2": -8.55, "asymmetry": 0.4, "Vzz_axis": "at 57° to its shortest bond (to C)", "isotope": "14N", "quadrupole_coupling_size_MHz": 4.23, "highest_NQR_line_MHz": 3.59}, "N5": {"Vzz_1e21_V_per_m2": -0.5, "asymmetry": 0.78, "Vzz_axis": "at 82° to its shortest bond (to O)", "isotope": "14N", "quadrupole_coupling_size_MHz": 0.247, "highest_NQR_line_MHz": 0.234}, "H1": {"Vzz_1e21_V_per_m2": 2.65, "asymmetry": 0.04, "isotope": "2H", "quadrupole_coupling_size_MHz": 0.183, "highest_NQR_line_MHz": 0.139}, "H2": {"Vzz_1e21_V_per_m2": 2.74, "asymmetry": 0.07, "isotope": "2H", "quadrupole_coupling_size_MHz": 0.189, "highest_NQR_line_MHz": 0.145}, "H3": {"Vzz_1e21_V_per_m2": 2.71, "asymmetry": 0.06, "isotope": "2H", "quadrupole_coupling_size_MHz": 0.187, "highest_NQR_line_MHz": 0.143}}}, "structure": {"cell": {"a": 11.023, "b": 9.008, "c": 15.38, "beta": 103.96}, "sites": [["Ag", "8f", 0.2267, 0.1465, 0.3695], ["C", "8f", 0.0005, 0.2782, 0.0725], ["C", "8f", 0.0014, 0.1287, 0.0347], ["C", "8f", 0.0032, 0.4442, 0.8653], ["C", "8f", 0.1019, 0.3734, 0.0789], ["C", "8f", 0.1033, 0.4602, 0.3705], ["O", "8f", 0.1235, 0.1412, 0.6492], ["O", "8f", 0.1452, 0.0687, 0.2199], ["O", "8f", 0.14, 0.1379, 0.7931], ["N", "8f", 0.0944, 0.0383, 0.4631], ["N", "8f", 0.0964, 0.0935, 0.9983], ["N", "8f", 0.0991, 0.4883, 0.6093], ["N", "8f", 0.1018, 0.3219, 0.4015], ["N", "8f", 0.1355, 0.072, 0.7215], ["H", "8f", 0.0047, 0.3309, 0.8416], ["H", "8f", 0.1853, 0.3379, 0.0594], ["H", "8f", 0.187, 0.4964, 0.3512]], "relaxed_in": "r²SCAN+rVV10", "starting_structure": "a measured one from the Crystallography Open Database"}, "ground_state": {"method": "r²SCAN+rVV10", "program": "dft", "energy_above_hull_meV_per_atom": 545, "magnetic_order": "none"}, "notes_on_the_results": {"notes": ["By Löwdin's projections, N1's p orbital along the axis of Vzz holds 1.57 electrons, and the two across it 1.06 each on average; N2's p orbital along the axis of Vzz holds 1.58 electrons, and the two across it 1.04 each on average; N4's p orbital along the axis of Vzz holds 1.58 electrons, and the two across it 1.16 each on average. These counts move charge from anions to cations, so they compare only between sites with like neighbours, and to about 0.03 electron. In our tests such counts followed large changes of a gradient, but not always those of about 10%.", "Where the asymmetry is near 1, Vzz's sign and axis say little."]}, "run_times": {"this_property": ["r²SCAN+rVV10 single point with electric field gradients (68 atoms, 64 k-points): 36 s on 16 vCPUs (AMD EPYC).", "r²SCAN+rVV10 single point (68 atoms, 64 k-points): 63 s on 16 vCPUs (AMD EPYC).", "Together these used 26 vCPU-minutes."]}}